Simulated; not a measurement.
{"formula": "Mg3Al2Si3O12", "space_group": "Ia-3d", "property": "the elastic constants, and the bulk, shear and Young's moduli", "method": {"name": "small strains, starting from the crystal as relaxed in LAK", "program": "VASP 6.6.1", "run_in": "LAK", "as_run": ["VASP strained the relaxed crystal, in LAK."], "in_general": "The cell is strained slightly along each independent direction, its atoms are relaxed, and the elastic constants are read from the stresses, in the ground state's own method and magnetic order. The moduli are Hill's means for a dense polycrystal at 0 K. They say how a perfect crystal gives at first, and nothing of when it yields or breaks. Our DFT code, VASP or ABINIT gives the forces and stresses, and our own scripts fit the constants to them. Outside our DFT code they also relax the atoms, and they correct VASP's stress for its cutoff."}, "notes": ["VASP strained the relaxed crystal, in LAK."], "values": {"bulk_modulus_in_GPa": 174, "shear_modulus_in_GPa": 91, "Young's_modulus_in_GPa": 233}, "structure": {"cell": {"a": 11.469}, "sites": [["Mg", "24c", 0.125, 0, 0.25], ["Al", "16a", 0, 0, 0], ["Si", "24d", 0.375, 0, 0.25], ["O", "96h", 0.0328, 0.5501, 0.3464]], "relaxed_in": "LAK", "starting_structure": "a measured one from the Crystallography Open Database"}, "notes_on_the_results": {"notes": ["Elastic constants in GPa (atoms relaxed under strains of about 1%): C₁₁ = 300, C₁₂ = 111, C₄₄ = 89.3.", "A polycrystal, by Hill's mean: bulk modulus 174 GPa, shear modulus 91.3 GPa, Young's modulus 233 GPa, Poisson's ratio 0.28."]}, "run_times": {"this_calculation": ["The learned potential PET-OMat, finite-difference Hessian to precondition DFT's relaxation, 3 runs (80 atoms): 12 to 27 s each on 4 vCPUs (AMD EPYC), summing to 65 s.", "VASP, LAK relaxation in a fixed cell for the elastic constants, 3 runs (80 atoms, 3×3×3 k-mesh): from 11 min (2 steps) to 40 min (4 steps) on 16 vCPUs, summing to 86 min.", "Together these used 23 vCPU-hours."]}}